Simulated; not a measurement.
{"material": "amorphous TiO₂", "defect": "Y in place of Ti", "method": "These results are calculated by density functional theory, in the hybrid HSE06 unless a key names another functional. The film is modelled by 6 periodic cells, with no surface, which were chosen from 8 for a low energy and a wide gap. First the learned potential PET-MAD-S 1.6 quenched them from the melt at about 50 K/ps, with springs to keep hot anions from pairing. r²SCAN then aged each by keeping whichever of over 100 local disturbances lowered it, and r²SCAN+rVV10 relaxed it to zero stress. Plain r²SCAN then relaxed its atoms once more. Each site is a random Ti atom of a cell. The film only relaxes about the defect, and isn't melted or annealed with it, so an impurity that was there during growth may be bonded otherwise. Our plane-wave PAW DFT code relaxed each charge at fixed volume and spin, first in r²SCAN (500 eV) from distorted starts and from the neighbouring charges' structures, and then in HSE06 (450 eV) from the best of those, at Γ. Spin–orbit coupling and zero-point motion are left out. Charged cells have Kumagai and Oba's correction, and vertical levels that of Gake et al., both in our own code, with the film's dielectric constants from perturbation theory in r²SCAN, at Γ in one to three of its cells.", "known_error": "In our tests, mostly on vacancies, H and main-group guests in oxides and nitrides, a site's thermodynamic level in HSE06 moved by 0.05 eV in VASP at the same structures (root mean square), by 0.2 in a cell four times as large, and by 0.2 with 60% more starts, which moved a mean of six sites by 0.1. Most hardly moved, and a few by 1 eV or more. Those starts moved HSE06's vertical levels by 0.4 eV, and formation energies in both HSE06 and r²SCAN by 0.2, apart from two sites in Si₃N₄. Where we compared them, HSE06's gaps of such cells lay from about 1.5 eV under measured ones (SiO₂ and AlN) to about 1 over (Nb₂O₅), so whether a level near an edge is in a real film's gap isn't settled.", "check_against_measurements": "In HSE06, eleven vertical levels in amorphous oxides were 0.9 eV from measured absorption, photoemission and detrapping energies (root mean square), which misses our bar of 0.6, though an absorption also has the attraction that these leave out. The error in a change was 1.2 eV, against 2.1 for predicting none. HSE06's thermodynamic levels in two silicate glasses failed against redox potentials in melts: under 80% of pairs were in order, and changes were worse than predicting none. A melt compensates each charge and these cells don't, and the errors follow the defect's charge, by about 1 eV for each unit.", "definitions": "A level is the Fermi level at which two relaxed charges are equal in energy, whatever barrier lies between them. A vertical level keeps the atoms of its first charge, and has no attraction between electron and hole. Each method's edges are its own highest filled and lowest empty levels of the same cell with nothing added. They can be tail states, and they and the film's own traps can lie on the miscoordinated atoms that a fast quench leaves. U is the level at which a charge gains an electron less that at which it loses one. It is given only at sites where every carrier is on or beside the defect, and the spin on the Y changes in both steps with no bond between anions made or broken, so its mean needn't be the difference of the mean levels. A carrier counts as spread if under about half of it lies in a sphere of 15 atoms' volume. So small a cell can't hold a shallow, hydrogen-like state. A state with no unpaired electron is spin-restricted. Each method has its own state of each charge, which is the lowest that it found, except that one with a spread carrier has to be 0.7 eV lower to count, and one with a carrier trapped elsewhere 0.5 eV. Charges that weren't tried can be lower, as the film itself can trap further carriers. A bond is any contact within 0.45 Å of the covalent radii's sum that no third atom bridges at over 80°. Formation energies have the Fermi level at the method's own valence edge, and exchange atoms with hcp Y and ω-Ti. They leave out what the glass itself gained, where undoing the defect shows a gain. If the Y held all the change, its formal valence would be the charge plus 4. An atom's spin or share is that in its Voronoi cell.", "charges_tried": ["0", "−1"], "site": "3 of 6", "place_angstrom": [5.8, 7.1, 9.22], "bonds_of_the_Ti_that_was_there_in_r2scan": "O at 1.82, O at 1.92, O at 1.95, O at 1.95, O at 2.08, O at 2.23 Å", "the_host_cells_atoms_by_number_of_bonds_in_r2scan": {"O": {"2": 15, "3": 51, "4": 6}, "Ti": {"5": 11, "6": 23, "7": 2}}, "structure_before_relaxing_made_from_the_r2scan_host": {"lattice_angstrom": [[10.487, 0.106, 0.014], [0.114, 10.981, 0.241], [0.017, 0.239, 10.713]], "positions_angstrom": {"O1": [6.76, 10.45, 10.22], "O2": [5.53, 4.83, 2.28], "O3": [4.77, 5.55, 10.15], "O4": [4.25, 8.07, 8.54], "O5": [6.57, 1.28, 1.33], "O6": [2.35, 3.66, 6.35], "O7": [2.44, 10.53, 4.53], "O8": [7.01, 5.62, 9.1], "O9": [0.89, 9.74, 0.11], "O10": [2.96, 9.18, 2.09], "O11": [5.14, 6.14, 7.32], "O12": [2.54, 11.28, 7.85], "O13": [1.26, 11.02, 2.43], "O14": [10.51, 5.24, 1.99], "O15": [5.25, 8.4, 5.93], "O16": [8.03, 5.24, 6.68], "O17": [10.33, 3.77, 10.89], "O18": [1.51, 1.32, -0.18], "O19": [10.34, 4.93, 7.31], "O20": [3.52, 6.74, 1.22], "O21": [10.3, 7.32, 6.8], "O22": [0.78, 2.41, 7.95], "O23": [7.03, 9.34, 4.1], "O24": [3.74, 6.77, 4.85], "O25": [6.07, 3.58, 7.82], "O26": [4.7, 3.18, 0.64], "O27": [0.74, 2.7, 3.22], "O28": [9.84, 6.08, 9.46], "O29": [2.83, 9.12, 6.83], "O30": [0.33, 7.08, 0.6], "O31": [8.21, 10.33, 1.95], "O32": [8.21, 3.77, 2.57], "O33": [4.35, 1.87, 6.59], "O34": [9.52, 1.55, 1.7], "O35": [2.28, 6.34, 6.64], "O36": [9.49, 0.78, 10.05], "O37": [1.32, 7.17, 3.48], "O38": [3.7, 0.89, 0.93], "O39": [1.83, 5.41, 9.43], "O40": [3.73, 10.24, 10.18], "O41": [3.15, 4.97, 3.31], "O42": [10.23, 10.97, 6.58], "O43": [1.46, 1.49, 5.5], "O44": [0.58, 9.13, 5.17], "O45": [6.75, 1.93, 5.93], "O46": [3.51, 2.12, 3.72], "O47": [2.32, 4.02, 0.86], "O48": [6.95, 8.31, 8.52], "O49": [8.75, 9.08, 10.48], "O50": [0.47, 4.95, 4.96], "O51": [6.54, 6.06, 4.81], "O52": [5.69, 9.83, 1.75], "O53": [7.14, 3.56, 0.11], "O54": [5.52, 7.39, 3.0], "O55": [8.14, 7.61, 2.1], "O56": [1.34, 7.93, 8.83], "O57": [5.59, 1.83, 9.49], "O58": [9.43, 2.62, 5.8], "O59": [5.1, 4.12, 5.14], "O60": [5.49, 11.17, 4.68], "O61": [5.88, 7.73, 0.26], "O62": [5.42, 10.62, 7.65], "O63": [3.34, 3.02, 9.01], "O64": [6.24, 2.22, 3.41], "O65": [7.73, 0.83, 7.91], "O66": [9.6, 9.26, 8.29], "O67": [8.37, 7.79, 5.57], "O68": [8.86, 3.25, 8.81], "O69": [8.22, 0.63, 4.18], "O70": [10.38, 9.05, 2.5], "O71": [9.11, 6.4, 3.88], "O72": [7.87, 10.01, 6.6], "Ti73": [10.1, 7.09, 2.41], "Ti74": [6.88, 0.27, 3.06], "Ti75": [0.61, 5.41, 10.81], "Ti76": [2.98, 2.71, 10.76], "Ti77": [8.49, 1.1, 5.98], "Ti78": [5.48, 0.38, 0.22], "Ti79": [4.95, 5.67, 3.89], "Ti80": [7.42, 7.51, 3.91], "Ti81": [9.43, 6.11, 5.74], "Ti82": [3.8, 7.49, 6.71], "Ti83": [4.58, 8.16, 1.65], "Ti84": [1.9, 1.37, 3.67], "Ti85": [1.07, 6.27, 8.04], "Ti86": [3.83, 9.94, 8.34], "Ti87": [7.85, 9.9, 8.75], "Ti88": [0.51, 3.39, 6.18], "Ti89": [2.47, 10.56, 0.81], "Ti90": [1.44, 9.22, 3.44], "Ti91": [6.04, 1.59, 7.64], "Ti92": [1.59, 10.61, 6.23], "Ti93": [5.01, 2.14, 4.78], "Ti94": [0.11, 8.61, 9.93], "Ti95": [6.15, 4.94, 6.49], "Ti96": [2.7, 2.28, 7.46], "Ti97": [3.92, 4.97, 1.14], "Ti98": [9.79, -0.08, 1.13], "Ti99": [6.17, 9.84, 5.77], "Ti100": [9.58, 9.05, 6.4], "Ti101": [9.91, 3.35, 2.09], "Ti102": [5.78, 3.96, 9.72], "Ti103": [6.61, 3.27, 1.87], "Ti104": [2.11, 5.84, 4.5], "Ti105": [8.69, 4.97, 8.52], "Ti106": [7.34, 8.94, 0.95], "Ti107": [10.29, 2.3, 9.58], "Y108": [5.8, 7.1, 9.22]}}, "gap_in_hse06_ev": 4.27, "gap_in_r2scan_ev": 3.01, "levels": [{"charges": "0/−1", "above_valence_edge_in_hse06_ev": 1.23, "below_conduction_edge_in_hse06_ev": 3.03, "above_valence_edge_in_r2scan_ev": 0.55, "notes_on_hse06": ["Here the spin changes on the atoms beside the Y, and hardly on the Y itself."]}], "vertical_levels": [{"from_charge": "0", "to_charge": "−1", "above_valence_edge_in_hse06_ev": 2.98, "below_conduction_edge_in_hse06_ev": 1.29}], "states_in_hse06": [{"charge": "0", "unpaired_electrons": 1, "carriers": "on or beside the defect", "lowest_of_the_charges_tried_at_fermi_levels": "below 1.23 eV", "formation_energy_in_r2scan_ev": 1.03, "bonds_of_the_added_Y": "O at 2.15, O at 2.16, O at 2.20, O at 2.20, O at 2.27, O at 2.37 Å", "atoms_with_most_spin": [{"atom": "O48", "spin": 0.87, "from_the_added_atom_angstrom": 2.3, "bonds": "Ti at 1.96, Y at 2.27 Å"}, {"atom": "O66", "spin": 0.1, "from_the_added_atom_angstrom": 4.3, "bonds": "Ti at 1.92, Ti at 1.93, Ti at 2.01 Å"}], "other_minima": [{"uncorrected_energy_over_this_in_hse06_ev": 0.14, "unpaired_electrons": 1, "carriers": "some trapped elsewhere in the film"}, {"uncorrected_energy_over_this_in_hse06_ev": 0.37, "unpaired_electrons": 1, "carriers": "some trapped elsewhere in the film"}], "unpaired_electrons_tried_in_either_method": [1], "starts": {"HSE06": 4, "r²SCAN": 10}, "largest_force_ev_per_angstrom": 0.039, "relaxed_positions_of_atoms_that_moved_over_0.15_angstrom": {"O1": [6.84, 10.53, 10.33], "O3": [4.79, 5.4, 10.18], "O4": [4.14, 8.18, 8.37], "O7": [2.37, 10.53, 4.39], "O8": [7.14, 5.44, 9.09], "O12": [2.46, 11.31, 7.7], "O13": [1.15, 10.95, 2.31], "O14": [10.38, 5.22, 1.88], "O17": [10.41, 3.89, 10.7], "O20": [3.69, 6.72, 1.28], "O27": [0.7, 2.61, 2.92], "O28": [9.92, 6.22, 9.41], "O29": [2.82, 9.19, 6.61], "O32": [8.26, 3.56, 2.55], "O34": [9.65, 1.57, 1.02], "O36": [9.47, 0.57, 9.72], "O43": [1.27, 1.48, 5.3], "O44": [0.46, 9.21, 5.08], "O48": [7.22, 8.79, 8.67], "O49": [8.96, 9.3, 10.76], "O52": [5.72, 9.95, 1.85], "O61": [5.95, 7.89, 0.48], "O69": [8.23, 0.76, 4.1], "O72": [7.93, 10.12, 6.39], "Ti86": [3.75, 9.99, 8.21], "Ti87": [8.25, 10.4, 9.08], "Ti92": [1.51, 10.64, 6.1], "Ti98": [9.81, -0.25, 0.96], "Ti101": [9.9, 3.29, 1.85], "Ti106": [7.39, 9.04, 1.08]}}, {"charge": "−1", "unpaired_electrons": 0, "lowest_of_the_charges_tried_at_fermi_levels": "above 1.23 eV", "formation_energy_in_r2scan_ev": 1.58, "correction_included_in_hse06_ev": -0.07, "bonds_of_the_added_Y": "O at 2.15, O at 2.15, O at 2.16, O at 2.20, O at 2.22, O at 2.38 Å", "unpaired_electrons_tried_in_either_method": [0], "starts": {"HSE06": 1, "r²SCAN": 8}, "largest_force_ev_per_angstrom": 0.028, "relaxed_positions_of_atoms_that_moved_over_0.15_angstrom": {"O3": [4.73, 5.36, 10.19], "O4": [4.08, 8.15, 8.4], "O8": [7.05, 5.39, 9.06], "O20": [3.69, 6.71, 1.3], "O29": [2.77, 9.18, 6.68], "O40": [3.62, 10.24, 10.08], "O48": [7.07, 8.59, 8.45], "O52": [5.72, 9.94, 1.87], "O61": [5.94, 7.87, 0.5], "Ti83": [4.64, 8.18, 1.79], "Ti87": [7.96, 9.98, 8.84]}}]}